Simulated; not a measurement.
{"formula": "Y4CoRh3", "space_group": "P4/mmm", "property": "optical response and colour of a metal", "method": {"name": "r²SCAN", "program": "dft", "known_error": "In our tests on 21 metals, its reflectance near 633 nm missed the measured one by 4 percentage points in the median, but by 19 to 28 in copper, TiN and AuAl₂, and in an earlier test by 38 in VN."}, "notes": ["The spectrum is that of independent particles, without local fields or spin–orbit coupling. The free electrons' damping isn't calculated, but taken as 0.1 eV. The transitions between bands are smeared by 0.1 eV, and their lifetimes, which would smooth peaks and dips, are left out.", "A reflectance is a flat surface's at normal incidence, and the colour is that of its mirror reflection in daylight. They and ε are means over polarisations. The film is free-standing and has that mean ε, and the sunlight is AM1.5G. The sphere is far smaller than the wavelength, and a value for a range is a mean over photon energy.", "These are the figures of the magnetic order that is given, and can change much with that order. The plasma energy and colour can be far off if the moments are false.", "The lowest plasmon is taken as the first energy at which ε₁ rises through zero with an ε₂ under 2, or under 5 if that zero is sharp. The strongest peak of energy loss can lie far higher. Over 8 eV ε₁ often grazes zero, so the plasmon can be many eV wide, and another zero could have counted. Its energy hasn't been tested against measurement.", "The remaining notes are on the crystal's structure and ground state.", "r²SCAN puts the magnetic metals Cr, Fe and Co too low in energy beside many of their compounds, so one that has been made can seem unstable, most of all where that element is among its competing phases.", "r²SCAN can give a metal moments that are too large, or that the real one lacks, and can choose the wrong order."], "values": {"unscreened_plasma_energy_of_free_electrons_eV": 3.53, "least_unscreened_plasma_energy_over_polarisations_eV": 3.36, "polarisation_of_plasmon_and_onset": "along c", "lowest_plasmon_eV": 10.47, "interband_onset_eV": null, "reflectance_percent": {"450 nm": 41, "550 nm": 44, "633 nm": 51, "650 nm": 53}, "permittivity_at_633_nm": {"ε1": -3.3, "ε2": 12}, "interband_ε2": {"0.5 eV": 68, "0.75 eV": 41, "1 eV": 33, "1.25 eV": 25, "1.5 eV": 20, "2 eV": 11, "3 eV": 11, "5 eV": 8.9}, "plasmonic_quality_−ε1/ε2_at_633_nm": 0.28, "colour_CIELAB": {"L*": 73, "a*": 5, "b*": 4, "C*": 6}, "sunlight_absorbed_by_an_opaque_piece_percent": 43, "daylight_through_a_10_nm_film_percent": 38, "width_of_hyperbolic_range_eV": 0.0, "absorption_of_a_small_sphere_in_water_um2_per_um3": {"400 to 700 nm": 21, "700 to 1350 nm": 6.4}, "mean_interband_ε2_from_800_to_2500_nm": 34}, "structure": {"cell": {"a": 3.409, "c": 13.671}, "sites": [["Y", "2g", 0, 0, 0.1236], ["Y", "2g", 0, 0, 0.3742], ["Co", "1c", 0.5, 0.5, 0], ["Rh", "1d", 0.5, 0.5, 0.5], ["Rh", "2h", 0.5, 0.5, 0.25]], "relaxed_in": "r²SCAN", "starting_structure": "a calculated one from the Alexandria database"}, "ground_state": {"method": "r²SCAN", "program": "dft", "energy_above_hull_meV_per_atom": 22, "magnetic_order": "ferromagnetic"}, "notes_on_the_results": {"notes": ["The free electrons' plasma energy is 3.53 eV (3.4 across c and 3.8 along c). The plasmon is given for light polarised along c, where the crystal conducts best. That polarisation's ε₁ first rises through zero at 2.56 eV, but with an ε₂ of 10 that is too damped to count as a plasmon. The lowest zero that is sharp, or has little loss, is the plasmon at 10.47 eV.", "For light polarised along c, the ε₂ of the transitions between bands is already over 1 at 0.3 eV, the lowest energy that is looked at, so no onset is given. A clear window, in which it stays under 1 just above the plasmon, is looked for only where the plasmon lies under 5 eV.", "At 633 nm, depending on the polarisation, it reflects 48% across c and 58% along c, a contrast of 10 points.", "The absorption of a small sphere of it in water has no strong, clear peak between 0.5 and 5 eV, but rises to 57 μm² per μm³ by 5 eV. The sphere's plasmon needs ε₁ near −3.5 and a small ε₂.", "From 2.15 eV to 2.55 eV, ε₁ is negative for one polarisation and positive for another, and that is the widest of several such stretches. But to count as hyperbolic it has to be larger in size than ε₂ in both, and no such range is 0.05 eV wide. Within that stretch it comes nearest at 2.35 eV, where ε is 1.5 + 10i across c and −1.5 + 11i along c."]}, "run_times": {"this_property": ["r²SCAN single point with independent-particle optics (8 atoms, 800 k-points, 400-point k-mesh for the optics, 145 bands, k·p interpolation between the k-points, spin-polarised): 85 s on 16 vCPUs (AMD EPYC)."]}}